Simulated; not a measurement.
{"formula": "MgV2Pd9", "space_group": "P4/mmm", "property": "electric field gradients and quadrupole couplings", "method": {"name": "r²SCAN", "program": "our DFT code", "known_error": "In our tests on 74 crystals, none a known magnet or with a U, 83 quadrupole couplings lay typically 10% from the measured ones, but small ones can be far off, and in four salts with nearly degenerate d orbitals Fe's Mössbauer splittings were mostly 1.6 to 3 times too large."}, "notes": ["The gradients are for atoms at rest. Vzz is the tensor's principal value of largest size. A coupling is the size of eQVzz/h, for the isotope's tabulated quadrupole moment Q (Stone, IAEA, INDC(NDS)-0833, 2021). A site's number counts its element's sites in the structure's order.", "The gradients are those of the magnetic state, whose order, uneven filling of the orbitals or slight distortion can give a site a gradient or an asymmetry that the structure's symmetry forbids. Where it makes a site's atoms differ, the largest is given. An NQR line leaves out the hyperfine field of that order, which would split it.", "The remaining notes are on the crystal's structure and ground state.", "r²SCAN can give a metal moments that are too large, or that the real one lacks, and can choose the wrong order."], "caution": "Some of these results are doubtful; see the notes after them.", "values": {"sites": {"Mg": {"Vzz_1e21_V_per_m2": 0.28, "asymmetry": 0.0, "isotope": "25Mg", "quadrupole_coupling_size_MHz": 1.34, "highest_NQR_line_MHz": 0.403}, "V": {"Vzz_1e21_V_per_m2": -1.34, "asymmetry": 0.0, "Vzz_axis": "along c", "isotope": "51V", "quadrupole_coupling_size_MHz": 1.68, "highest_NQR_line_MHz": 0.36}, "Pd1": {"Vzz_1e21_V_per_m2": -5.09, "asymmetry": 0.0, "isotope": "105Pd", "quadrupole_coupling_size_MHz": 81.3, "highest_NQR_line_MHz": 24.4}, "Pd2": {"Vzz_1e21_V_per_m2": -5.11, "asymmetry": 0.0, "isotope": "105Pd", "quadrupole_coupling_size_MHz": 81.6, "highest_NQR_line_MHz": 24.5}, "Pd3": {"Vzz_1e21_V_per_m2": -7.12, "asymmetry": 0.0, "isotope": "105Pd", "quadrupole_coupling_size_MHz": 114, "highest_NQR_line_MHz": 34.1}, "Pd4": {"Vzz_1e21_V_per_m2": -6.12, "asymmetry": 0.3, "isotope": "105Pd", "quadrupole_coupling_size_MHz": 97.7, "highest_NQR_line_MHz": 28.8}}}, "structure": {"cell": {"a": 3.876, "c": 11.778}, "sites": [["Mg", "1a", 0, 0, 0], ["V", "2g", 0, 0, 0.3294], ["Pd", "1c", 0.5, 0.5, 0], ["Pd", "2e", 0, 0.5, 0.5], ["Pd", "2h", 0.5, 0.5, 0.337], ["Pd", "4i", 0, 0.5, 0.1739]], "relaxed_in": "r²SCAN", "starting_structure": "a calculated one from the Alexandria database"}, "ground_state": {"method": "r²SCAN", "program": "our DFT code", "energy_above_hull_meV_per_atom": 2, "magnetic_order": "antiferromagnetic"}, "notes_on_the_results": {"notes": ["By Löwdin's projections, V's d orbitals hold 3.68 electrons, and dxy + dx²−y² − (dxz + dyz)/2 − dz² is −0.08, with z along the axis of Vzz. These counts move charge from anions to cations, so they compare only between sites with like neighbours, and to about 0.03 electron. A positive imbalance makes Vzz more positive, but uneven p orbitals, which aren't counted, often outweigh it.", "The gradient at Pd1, Pd2, Pd3 and Pd4 is what is left of large parts that cancel. In our repeats of gradients over 0.3 × 10²¹ V/m² that passed our other checks, our DFT code's and VASP's sizes differed by over a quarter at 3 of 36 sites of Pd and 12 of 55 of Pt.", "At Mg, Pd1, Pd2, Pd3 and Pd4, a coarser mesh of k-points may change the gradient by up to a quarter, or by 0.04 × 10²¹ V/m² where it is small."]}, "run_times": {"this_property": ["Our DFT code, r²SCAN single point with electric field gradients, 2 runs (24 atoms, spin-polarised): 45 s (243 k-points) and 97 s (512 k-points) on 16 vCPUs (AMD EPYC).", "Our DFT code, r²SCAN single point (24 atoms, 243 k-points, spin-polarised): 56 s on 16 vCPUs (AMD EPYC).", "Together these used 53 vCPU-minutes."]}}